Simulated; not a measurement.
{"formula": "TiSn2O4", "space_group": "P4_2/mbc", "property": "band gap under pressure", "method": {"name": "r²SCAN, from cells of slightly less and more volume with the shape and atoms relaxed, at 0 K", "program": "dft", "known_error": "In our tests of r²SCAN on nine mostly stiff crystals without moments, the gap's dE/d ln V was on average 1.0 eV from the measured one and its dE/dP 7 meV per GPa, though a soft crystal's error per GPa can be many times that."}, "notes": ["The slopes leave out spin–orbit coupling, which can change them.", "The remaining notes are on the crystal's structure and ground state.", "The gap in r²SCAN is typically 20 to 30% too narrow, by our tests."], "caution": "Some of these results are doubtful; see the notes after them.", "values": {"gap_slope_with_pressure_meV_per_GPa": -36.6, "gap_slope_with_log_volume_eV": 2.68, "least_direct_gap_slope_with_log_volume_eV": 2.74, "hydrostatic_bulk_modulus_GPa": 73.4}, "structure": {"cell": {"a": 8.533, "c": 5.923}, "sites": [["Ti", "4d", 0, 0.5, 0.25], ["Sn", "8h", 0.148, 0.1633, 0], ["O", "8g", 0.3366, 0.8366, 0.25], ["O", "8h", 0.0979, 0.6192, 0]], "relaxed_in": "r²SCAN", "starting_structure": "a calculated one from the Materials Project"}, "ground_state": {"method": "r²SCAN", "program": "dft", "energy_above_hull_meV_per_atom": 22, "band_gap_eV": 1.22, "band_gap_with_spin_orbit_eV": 1.22, "magnetic_order": "none"}, "notes_on_the_results": {"notes": ["With 2% less and more volume (steps of 0.02 in ln V), and the shape and atoms relaxed, the pressure changes by +1.54 and −1.40 GPa, which is a bulk modulus of 73.4 GPa. Each 1% of volume changes a by 0.38% and c by 0.24%.", "The r²SCAN gap changes by −55 meV when squeezed and by +53 meV when stretched, so dE/d ln V is 2.68 eV and dE/dP is −36.6 meV per GPa.", "The least direct gap changes by −56 meV when squeezed and by +54 meV when stretched, so its dE/d ln V is 2.74 eV and its dE/dP is −37.3 meV per GPa.", "Its elastic constants didn't settle whether the structure is mechanically stable, and these results are for it with its symmetry kept."]}, "run_times": {"this_property": ["r²SCAN relaxation in a fixed cell, 5 runs (28 atoms, 90 k-points): from 10 s (1 step) to 78 s (5 steps) on 16 vCPUs (AMD EPYC), summing to 2.7 min.", "r²SCAN single point with band energies, 3 runs (28 atoms, 24 k-points, bands at 32 k-points): 8 to 16 s each on 16 vCPUs, summing to 33 s.", "Together these used 52 vCPU-minutes."]}}